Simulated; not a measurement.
{"formula": "Mg4PdSn", "space_group": "C2/c", "property": "Bader charges", "method": {"name": "r²SCAN, with Bader's analysis of the density", "program": "our DFT code", "known_error": "In our tests on over 100 crystals, our DFT code's and VASP's mean charges of an element differed by 0.01 e in the median, and by about 0.3 e at most, in perchlorates, where our DFT code's match a calculation with all the electrons."}, "notes": ["A Bader charge is not an oxidation state: in a salt it's usually smaller, and in an alloy it also counts how the atoms share the space.", "Our own script averages the atoms' charges, and gives any maximum of the density on a bond between two like atoms of a non-metal or metalloid to those atoms.", "Electrons between the atoms, as in an electride, count as an atom's unless the density has a maximum there.", "The values leave out spin–orbit coupling."], "structure": {"cell": {"a": 7.946, "b": 12.567, "c": 5.532, "beta": 108.95}, "sites": [["Mg", "8f", 0.1059, 0.1708, 0.0489], ["Mg", "8f", 0.2137, 0.4239, 0.3637], ["Pd", "4e", 0, 0.0036, 0.25], ["Sn", "4e", 0, 0.6291, 0.25]], "relaxed_in": "r²SCAN", "starting_structure": "a calculated one from the Alexandria database"}, "values": {"mean_charges_e": {"Mg": 1.42, "Pd": -2.91, "Sn": -2.77}, "mean_basin_volumes_Å3": {"Mg": 8.9, "Pd": 39.7, "Sn": 55.4}}, "ground_state": {"method": "r²SCAN", "program": "our DFT code", "energy_above_hull_meV_per_atom": 69, "magnetic_order": "none"}, "run_times": {"this_property": ["Our DFT code, r²SCAN single point with Bader charges (12 atoms, 384 k-points): 19 s on 16 vCPUs (AMD EPYC)."]}}